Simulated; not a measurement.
{"formula": "TiAt2", "space_group": "P-3m1", "property": "lattice thermal conductivity", "of": {"temperature_K": 300}, "method": {"name": "the phonons' Boltzmann equation with three-phonon, four-phonon and isotope scattering but none by spins, and wave-like tunnelling between branches, on forces from r²SCAN+rVV10", "program": "The DFT code, phono3py 4.13 and FourPhonon 1.3, with our own scripts for the force constants", "known_error": "In our test of r²SCAN+rVV10 near 300 K on 14 crystals of layers or chains, and none of molecules, it was typically a factor of 1.4 from the measured value, and mostly too high. None of those was a metal or a magnet, or held hydrogen."}, "notes": ["The conductivity is a mean over directions, for the perfect lattice as it is at 0 K, whether or not that survives to this temperature.", "The force constants were fitted to the forces in 88 randomly displaced supercells, with Born charges found by perturbation theory with PBEsol+U, on the crystal as relaxed in that, with a U of 4 eV on Ti.", "Across weak bonds the value is the least sure: in three layered crystals, other random supercells moved it by 11 to 24%, and the ratio of the best direction to the worst by up to 37%.", "The strongest bonds set the cubic forces' share, which says little of a loosely held atom.", "The carriers' medians are weighted by the heat that each mode carries, and that of the free path needn't be the product of the other two. These medians follow whichever modes still carry the heat, so more scattering can raise them.", "The carriers' speed along a direction is only its part that way, and the figures that name no direction are of the mean.", "Branches are counted from the lowest at each wavevector.", "The phonons' mesh has 5,733 wavevectors, and a listed mode's share of the heat is that of all its equivalent wavevectors together. The modes nearest Γ also stand for the longer waves that the mesh misses, so their shares, and those of the lowest frequencies, depend on the mesh. The four-phonon rates are sampled at random, so the lifetime and share of a mode that is scattered mostly that way can be far off.", "Tunnelling between branches is in the conductivity, and is left out of the shares of the heat and of the medians.", "The grains' walls are taken to scatter every phonon. The values by axis within one grain include tunnelling.", "The heat capacity and the diffusivity too are the vibrations' alone.", "At is taken as one isotope, and the defects that radioactive decay leaves in a real crystal, which lower its conductivity, are left out.", "Wavevectors q are in the reciprocal axes of the conventional cell.", "The vibrations are calculated without spin–orbit coupling, which can shift them with such heavy atoms.", "The remaining notes are on the crystal's structure and ground state.", "Nearly all the compounds of At from which the hull is built are copies of like elements' compounds, so a missing competing phase is likelier than usual.", "Spin–orbit coupling, left out unless a result names it, is strong in At. In our r²SCAN tests it raised four astatides' formation energies by 0.2 eV per At atom, lowered KAtF₄'s by as much, and narrowed the astatides' gaps by up to 0.9 eV.", "A non-collinear magnetic order, of which none was calculated, may be lower.", "Without a U, the gap in r²SCAN+rVV10 of a compound with moments on an open d shell can be several times too narrow.", "r²SCAN+rVV10 can choose the wrong magnetic order, or give one to a crystal that really has none."], "caution": "Some of these results are doubtful; see the notes after them.", "values": {"conductivity_W_per_m_K": 3.0, "conductivity_by_axis_W_per_m_K": {"a": 4.1, "b": 4.1, "c": 0.76}, "isotopically_pure_conductivity_W_per_m_K": 3.0, "conductivity_in_100_nm_grains_W_per_m_K": 2.3, "conductivity_by_axis_within_one_100_nm_grain_W_per_m_K": {"a": 3.2, "b": 3.2, "c": 0.55}, "frequency_below_which_heat_is_carried_in_100_nm_grains_cm-1": {"50%": 39, "90%": 70}, "percent_of_heat_by_the_lowest_three_branches_in_100_nm_grains": 86, "lattice_thermal_diffusivity_mm2_per_s": 2.7, "isochoric_heat_capacity_MJ_per_m3_K": 1.12, "heat_carriers": {"median_free_path_nm": 24, "median_speed_km_per_s": 1.1, "median_lifetime_ps": 18, "percent_of_heat_capacity_that_carries_half_the_heat": 7.2}, "heat_carriers_along_the_best_direction": {"median_speed_km_per_s": 0.92, "median_lifetime_ps": 18, "percent_of_heat_capacity_that_carries_half_the_heat": 4.9}, "heat_carriers_along_the_worst_direction": {"median_speed_km_per_s": 0.58, "median_lifetime_ps": 23, "percent_of_heat_capacity_that_carries_half_the_heat": 1.2}, "frequency_below_which_heat_is_carried_cm-1": {"50%": 36, "90%": 68}, "percent_of_heat_by_frequency_cm-1": {"0 to 10": 5, "10 to 20": 13, "20 to 30": 19, "30 to 40": 21, "40 to 50": 19, "50 to 60": 11, "60 to 70": 4, "70 to 80": 3, "over 80": 5}, "percent_of_heat_by_branch": {"1": 26, "2": 35, "3": 28, "4": 3, "5": 4, "6": 1, "7 to 9": 4}, "modes_that_carry_the_most_heat": [{"branch": 3, "at": "q = (1/21, 0, 0)", "equivalent_wavevectors": 6, "frequency_cm-1": 10, "speed_km_per_s": 2.3, "lifetime_ps": 79, "percent_of_heat": 1.3}, {"branch": 3, "at": "q = (1/21, 0, 1/13)", "equivalent_wavevectors": 6, "frequency_cm-1": 11, "speed_km_per_s": 2.0, "lifetime_ps": 90, "percent_of_heat": 0.9}, {"branch": 2, "at": "q = (1/21, 0, 0)", "equivalent_wavevectors": 6, "frequency_cm-1": 6, "speed_km_per_s": 1.4, "lifetime_ps": 120, "percent_of_heat": 0.7}, {"branch": 3, "at": "q = (0, 0, 1/13)", "equivalent_wavevectors": 2, "frequency_cm-1": 7, "speed_km_per_s": 1.9, "lifetime_ps": 210, "percent_of_heat": 0.6}, {"branch": 1, "at": "q = (0, 1/21, 1/13)", "equivalent_wavevectors": 6, "frequency_cm-1": 6, "speed_km_per_s": 1.2, "lifetime_ps": 190, "percent_of_heat": 0.6}, {"branch": 3, "at": "q = (1/21, 1/21, 1/13)", "equivalent_wavevectors": 12, "frequency_cm-1": 18, "speed_km_per_s": 2.2, "lifetime_ps": 28, "percent_of_heat": 0.5}, {"branch": 2, "at": "q = (0, 1/21, 1/13)", "equivalent_wavevectors": 6, "frequency_cm-1": 7, "speed_km_per_s": 1.3, "lifetime_ps": 130, "percent_of_heat": 0.5}, {"branch": 3, "at": "q = (0, 1/21, 1/13)", "equivalent_wavevectors": 6, "frequency_cm-1": 12, "speed_km_per_s": 2.2, "lifetime_ps": 32, "percent_of_heat": 0.4}], "heat_capacity_weighted_anharmonic_linewidth_percent_of_frequency": 1.0, "cubic_forces_at_classical_thermal_displacements_percent_of_harmonic": 23, "four_phonon_percent_of_heat_carrying_phonons_scattering": 18, "tunnelling_percent_of_conductivity": 1}, "structure": {"cell": {"a": 4.233, "c": 6.988}, "sites": [["Ti", "1a", 0, 0, 0], ["At", "2d", "1/3", "2/3", 0.2485]], "relaxed_in": "r²SCAN+rVV10", "starting_structure": "a guess, made by putting other elements into another crystal's structure, with its cell estimated from like compounds, by learned potentials and a fit to DFT's volumes"}, "ground_state": {"method": "r²SCAN+rVV10", "program": "dft", "energy_above_hull_meV_per_atom": 0, "magnetic_order": "antiferromagnetic"}, "notes_on_the_results": {"notes": ["The forces are those of the antiferromagnetic state that was calculated, at 0 K. Its spins then have less symmetry than the crystal, so the fit averages the force constants over their domains, and misses the harmonic forces by 2.7%. Heat that the spins carry is left out, and so is their scattering of phonons. That scattering would lower the lattice's part, above all where the spins are disordered. In our test at 300 K, MnF₂, MnO and MnTe, and NiO and Fe₂O₃ with a U, came out at 0.7 to 1.4 times their measured conductivities, but Cr₂O₃ at 3.4 times.", "The conductivity would be 43% higher without four-phonon scattering, and 15% lower in the relaxation-time approximation. The rise without four-phonon scattering is more than those collisions' share suggests, partly since it rests on modes with little other scattering, which are sampled coarsely.", "Our own correction for the longest sound waves, which phono3py's mesh samples poorly, gives 3% of the conductivity.", "By the fitted force constants, the lowest optical mode at Γ is 64 cm⁻¹, moving the atoms mostly perpendicular to c, with 100% of its kinetic energy on At; and the lowest mode of the waves that double the cell, at A, is 15 cm⁻¹, moving the atoms mostly perpendicular to c, with 90% of its kinetic energy on At and 10% on Ti. Under 40 cm⁻¹ the fit can be off by tens of cm⁻¹, and can hide a weak instability. A mode can be low because its atoms are heavy, so these shares needn't show which atom is held most loosely.", "A separate calculation of its harmonic spectrum, by frozen waves, found no imaginary mode at its own wavevectors.", "The remaining notes are on the crystal's structure and ground state.", "In its magnetic order, a distortion strains the crystal by up to 0.2%, which is averaged out in the structure that is given."]}, "run_times": {"this_property": ["Drawing of randomly displaced supercells: 1 s on 4 vCPUs (AMD EPYC).", "r²SCAN+rVV10 single point, 93 runs (spin-polarised): from 80 s (18 atoms, 2×2×2 k-mesh) to 46 min (30 atoms, 8 k-points) on 16 vCPUs, summing to 9.0 h.", "r²SCAN+rVV10 single point, 3 runs (30 atoms, 2×2×2 k-mesh, spin-polarised): 14 to 32 min each on 32 vCPUs (Intel Xeon), summing to 64 min.", "r²SCAN+rVV10 single point, with its SCF unconverged, 4 runs (30 atoms, spin-polarised): from 6.0 min to 15 min (both of those: 2×2×2 k-mesh) on 16 vCPUs, summing to 40 min.", "PBEsol+U single point, 4 runs (6 atoms, spin-polarised): from 9 s (24 k-points, light settings) to 21 s (48 k-points) on 4 vCPUs (Intel Xeon), summing to 63 s.", "PBEsol+U search for the lowest filling of the orbitals, 2 runs (6 atoms, spin-polarised, light settings): 13 s (12 k-points) and 37 s (18 k-points) on 4 vCPUs (Intel Xeon).", "PBEsol+U relaxation (6 atoms, 48 k-points, spin-polarised, 25 steps): 5.8 min on 4 vCPUs (Intel Xeon).", "PBEsol+U relaxation (6 atoms, 168 k-points, spin-polarised, 6 steps): 34 s on 16 vCPUs (AMD EPYC).", "PBEsol+U single point with band energies (6 atoms, 168 k-points, bands at 95 k-points, spin-polarised): 10 s on 16 vCPUs (AMD EPYC).", "PBEsol+U single point with band energies (6 atoms, 168 k-points, bands at 38 k-points, spin-polarised): 43 s on 4 vCPUs (Intel Xeon).", "PBEsol+U DFPT permittivity and Born charges with their ground state, 2 runs (6 atoms, spin-polarised): 1.9 min (72 k-points, 144-point k-mesh for the field's response in a reduced basis) and 10 min (240 k-points, 768-point k-mesh for the field's response in a reduced basis) on 16 vCPUs.", "phono3py and FourPhonon, phonon Boltzmann transport with three-phonon scattering and randomly sampled four-phonon processes, after a fit of force constants to given forces (3 atoms, 5,733 three-phonon q-points): 5.4 min on 16 vCPUs (AMD EPYC).", "Together these used 194 vCPU-hours."]}}